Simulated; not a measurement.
{"formula": "MnIrSb", "space_group": "F-43m", "property": "phonon-limited electrical resistivity", "method": {"name": "Harmonic phonons and their coupling to each spin's electrons by linear response in PBEsol, without spin–orbit coupling, and then the Boltzmann equation with the spins held in the ground state's order, whose result our own script scales to the converged plasma energies", "program": "dft", "known_error": "It leaves out magnons and disorder of the spins, and in our tests it gave 0.24 to 0.79 times the measured resistivities of seven magnets that are ordered at 300 K, and Fe's current a polarisation of 21%, against 77% measured in a film (arXiv:2412.20531)."}, "notes": ["The mesh of phonons stands for a supercell 13 Å wide.", "The current is shared between the spins by Ziman's formula, as if only phonons scattered, and no collision flipped a spin.", "Magnons and disorder of the spins are left out. They add to the resistivity and mix the two spins' currents, the more so the nearer the ordering temperature is, which isn't calculated here. Spin–orbit coupling, which mixes the spins, is left out too, and may matter with Ir.", "A magnet's phonons are interpolated plainly, with no correction from the mesh for the Fermi surface, which can put λ a fifth or more off.", "These numbers are for spins that are held in order, which can itself make directions differ. If the real crystal orders only below 300 K, or not at all, then at 300 K its current isn't polarised, and any disordered moments may scatter more than the phonons do.", "It's in PBEsol since we don't run r²SCAN's linear response on magnets.", "The remaining notes are on the crystal's structure and ground state.", "r²SCAN can give a metal moments that are too large, or that the real one lacks, and can choose the wrong order.", "r²SCAN's large moments on Mn made several metals' volumes over 5% too large in our tests."], "caution": "Some of these results are doubtful; see the notes after them.", "structure": {"cell": {"a": 6.114}, "sites": [["Mn", "4a", 0, 0, 0], ["Ir", "4c", 0.25, 0.25, 0.25], ["Sb", "4b", 0.5, 0.5, 0.5]], "relaxed_in": "r²SCAN", "starting_structure": "a calculated one from the Materials Project"}, "values": {"resistivity_300K_microohm_cm": 48, "current_weighted_mean_free_path_300K_nm": null, "currents_spin_polarisation_towards_the_majority_percent": 94, "carriers_by_spin": {"majority": {"plasma_energy_eV": 3.6, "states_at_fermi_level_per_eV_per_atom": 0.38, "electron_phonon_coupling_lambda": 0.54, "transport_electron_phonon_coupling": 0.58}, "minority": {"plasma_energy_eV": 0.2, "states_at_fermi_level_per_eV_per_atom": 0.032, "electron_phonon_coupling_lambda": 0.027, "transport_electron_phonon_coupling": 0.037}}}, "ground_state": {"method": "r²SCAN", "program": "dft", "energy_above_hull_meV_per_atom": 38, "magnetic_order": "ferromagnetic", "kind_of_order_is_decided_in_this_method": false}, "notes_on_the_results": {"notes": ["The values aren't for the structure given, but for the one to which it relaxes again in PBEsol, where its volume is 4.1% smaller. The moments within its atoms' spheres are 18% below the ground state's, and its net moment is 3.01 μB per formula unit, against the ground state's 3.44.", "The mean free path, weighted by the current, comes out at 26.2 nm, far over the 3.65 that λ_tr and the carriers' speeds give, so it isn't among the values. A few carriers with next to nowhere to scatter to probably swamp its mean, and may make the resistivity too low.", "Any mean free path isn't scaled to the converged plasma energies, and its convergence wasn't checked. With an eighth of the points on the mesh for the Fermi surface, the resistivity differs by 3%. For any spin that carries much of the current, the full mesh's density of states is within 3% of the converged one. The phonons' own mesh wasn't refined. The phonons were calculated directly at none of the wavevectors that would double the primitive cell, so an instability there could be missed.", "The remaining notes are on the crystal's structure and ground state.", "The magnetic order is undecided, since the lowest states are too close to rank with confidence.", "A non-collinear magnetic order, of which none was calculated, is likely to be lower."]}, "run_times": {"this_property": ["PBEsol single point (3 atoms, 6×6×6 k-mesh, spin-polarised): 6 s on 4 vCPUs (AMD EPYC).", "PBEsol relaxation, 2 runs (3 atoms, spin-polarised): 9 s (9×9×9 k-mesh, 5 steps) and 18 s (16×16×16 k-mesh, 4 steps) on 4 vCPUs (AMD EPYC).", "PBEsol DFPT electron–phonon coupling with its ground state and Boltzmann resistivity (3 atoms, 9×9×9 k-mesh, 3×3×3 q-mesh, 24×24×24 fine k- and q-mesh, spin-polarised): 5.2 min on 16 vCPUs (AMD EPYC).", "Together these used 85 vCPU-minutes."]}}